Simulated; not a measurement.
{"formula": "CaMg(SO4)2", "space_group": "P-3m1", "property": "refractive index and optical absorption", "method": {"name": "r²SCAN by independent particles, moved to HSE06's gap, without excitons, local fields, phonons or spin–orbit coupling", "program": "dft", "known_error": "In our tests on 54 crystals with direct gaps over 1.2 eV, it missed the refractive index measured below the gap by 3% on average, while Abbe numbers were about a quarter too high, and absorption near the edge was often only half the measured."}, "notes": ["The onsets share the error of HSE06's gap. In our tests on 19 crystals other than halides to which it gave over 6 eV, HSE06 missed the measured gap, mostly an edge of absorption, by 0.65 eV on average, and was usually too narrow.", "The remaining notes are on the crystal's structure and ground state.", "The gap in r²SCAN is typically 20 to 30% too narrow, by our tests."], "values": {"refractive_index_at_long_wavelengths": 1.59, "electronic_permittivity": 2.53, "refractive_index_at_589_nm": 1.6, "refractive_index_at_589_nm_by_polarisation": {"across c": 1.6, "along c": 1.61}, "birefringence_at_long_wavelengths": 0.005, "birefringence_at_589_nm": 0.005, "abbe_number": 83, "onset_of_direct_absorption_at_1_per_μm_eV": 8.23, "onset_above_band_gap_eV": 0.42, "onset_of_direct_absorption_at_10_per_μm_eV": 8.8, "direct_absorption_at_589_nm_per_μm": 0, "efficiency_of_an_ideal_solar_cell_0.5_μm_thick_by_direct_absorption_percent": 0.0}, "structure": {"cell": {"a": 5.087, "c": 6.614}, "sites": [["Ca", "1a", 0, 0, 0], ["Mg", "1b", 0, 0, 0.5], ["S", "2d", "1/3", "2/3", 0.2237], ["O", "2d", "1/3", "2/3", 0.0021], ["O", "6i", 0.1749, 0.8251, 0.2967]], "relaxed_in": "r²SCAN", "starting_structure": "a calculated one from the Alexandria database"}, "ground_state": {"method": "r²SCAN", "program": "dft", "energy_above_hull_meV_per_atom": 35, "magnetic_order": "none"}, "notes_on_the_results": {"notes": ["Every transition is moved up by 1.24 eV, which makes the least direct gap 7.81 eV, as in HSE06. That is also its band gap.", "The transition across r²SCAN's least direct gap, at Γ, is forbidden or nearly so: its Kane energy 2|p|²/m is under 0.01 eV. The first transition at that point whose mean Kane energy is 1 eV or more lies 0.46 eV higher.", "Direct absorption that is under 1 per μm, but can still matter in a thick piece, begins at the least direct gap of 7.81 eV.", "Some polarisation reaches 1 per μm at 8.22 eV, and at 8.91 eV all of them do, a spread of 0.69 eV. By axis, it is first reached at 8.22 eV across c and 8.91 eV along c.", "Up to 15 eV, the mean ε₂, smoothed, has peaks of 1.6 at 9.3 eV and 4.0 at 12.4 eV."]}, "run_times": {"this_property": ["HSE06 single point with band energies (12 atoms, 36 k-points, bands at 2 k-points): 15 s on 16 vCPUs (AMD EPYC).", "r²SCAN single point with independent-particle optics, 2 runs (12 atoms, 144 k-points): 10 s (1 k-point for the optics, 31 empty bands) and 2.8 min (44 empty bands) on 4 vCPUs (AMD EPYC).", "Together these used 16 vCPU-minutes."]}}